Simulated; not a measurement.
{"formula": "CaHAsO4", "space_group": "P2/c", "property": "effective masses", "method": {"name": "r²SCAN without spin–orbit coupling or phonons, as the bare bands' conductivity masses, averaged over each edge's carriers at 300 K", "program": "The DFT code and BoltzTraP2 26.3.1", "known_error": "We have no test on bands as narrow as its holes', whose masses depend strongly on the functional, and whose real carriers often hop as small polarons, while in our tests the electrons' masses of 12 semiconductors were 8% off HSE06's."}, "notes": ["A carrier's mass is the harmonic mean over directions.", "The distance to the next band is the least at one k-point, among the states within 0.1 eV of the edge.", "Values are capped at 50 mₑ. A heavier mass is only rough, and the interpolation's noise can make it far too light.", "Coordinates of k are in the reciprocal axes of the conventional cell.", "The remaining notes are on the crystal's structure and ground state.", "The gap in r²SCAN is typically 20 to 30% too narrow, by our tests."], "values": {"electron_mass_mₑ": 0.49, "electron_masses_by_direction_mₑ": {"at 24° from a": 0.46, "along b": 0.48, "at 17° from [101]": 0.53}, "electron_density_of_states_mass_mₑ": 0.48, "effective_density_of_conduction_states_at_300_K_per_cm3": 8.4e+18, "conduction_bottom_at": "Γ", "distance_to_the_next_conduction_band_eV": 2.39, "hole_mass_mₑ": 3.1, "hole_masses_by_direction_mₑ": {"at 12° from [101]": 1.2, "at 5° from [10−1]": 7.0, "along b": "over 50"}, "hole_density_of_states_mass_mₑ": 6.9, "effective_density_of_valence_states_at_300_K_per_cm3": 4.5e+20, "valence_top_at": "zone-boundary point k = (0, 0.5, 0)", "distance_to_the_next_valence_band_eV": 0.33}, "structure": {"cell": {"a": 4.756, "b": 6.424, "c": 5.428, "beta": 90.34}, "sites": [["Ca", "2e", 0, 0.2066, 0.25], ["H", "2b", 0.5, 0.5, 0], ["As", "2f", 0.5, 0.7919, 0.25], ["O", "4g", 0.2522, 0.0828, 0.9077], ["O", "4g", 0.3244, 0.3718, 0.5485]], "relaxed_in": "r²SCAN", "starting_structure": "a calculated one from the Open Quantum Materials Database"}, "ground_state": {"method": "r²SCAN", "program": "dft", "energy_above_hull_meV_per_atom": 36, "magnetic_order": "none"}, "notes_on_the_results": {"notes": ["The valence band comes within 0.02 eV of its top at Γ too.", "Holes, whose edge lies at the zone-boundary point k = (0, 0.5, 0): 1.24 mₑ at 12° from [101], 6.98 at 5° from [10−1] and 77 along b, with a harmonic mean of 3.12. Their band comes within 0.02 eV of that edge at Γ, where the gap counts as direct. Their density-of-states mass, with all bands and valleys, is 6.90 mₑ. At the edge's own wavevector, the next band lies 0.79 eV lower. Among the states within 0.1 eV of the edge, that vertical distance falls to about 0.33 eV."]}, "run_times": {"this_property": ["r²SCAN single point with band energies, 5 runs (14 atoms, 60 k-points): from 8 s (bands at 105 k-points) to 14 s (bands at 320 k-points) on 16 vCPUs (Intel Xeon), summing to 53 s.", "r²SCAN single point with band energies (14 atoms, 60 k-points, bands at 1 k-point): 14 s on 4 vCPUs (Intel Xeon).", "BoltzTraP2, band interpolation and Boltzmann transport (14 atoms, 3 bands, 626 irreducible k-points): 8 s on 4 vCPUs (AMD EPYC).", "Together these used 16 vCPU-minutes."]}}